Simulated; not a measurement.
{"material": "amorphous Zr₆₇Al₃₃ oxynitride with 49% N", "nominal_atomic_percent": {"Al": 13.34, "N": 29.19, "O": 30.38, "Zr": 27.08}, "how_its_cells_were_made": "The learned potential PET-MAD-S 1.6 cooled 6 melts of about 100 atoms (starting temperature 3800 to 4100 K) at 84 to 270 K/ps, with its pressure corrected to DFT's, to 45% of their starting temperature, and then to 300 K in a few ps. VASP, in r²SCAN+rVV10 without spin, then relaxed each glass's atoms and volume at 0 K. Springs kept the hot anions from pairing. So fast a quench leaves more disorder than a real glass has, and the composition may really crystallise or unmix.", "cell": "Number 3 of 6. One cell's values scatter about the glass's.", "atoms_in_the_cell": {"Al": 13, "N": 29, "O": 30, "Zr": 27}, "structure": {"method": "A learned potential's quench, last relaxed in r²SCAN+rVV10 by our DFT code.", "cubic_cell_side_angstrom": 10.834, "positions_angstrom": {"Al": [[5.11, 0.06, 3.35], [9.75, 8.52, 7.29], [4.49, 6.11, 5.24], [1.68, 9.68, 6.76], [1.17, 6.88, 3.16], [6.4, 1.98, 5.09], [8.8, 2.9, 5.53], [0.52, 1.6, 6.86], [9.47, 5.24, 7.64], [2.13, 0.84, 4.22], [3.22, 8.87, 4.22], [6.14, 1.18, 10.11], [4.2, 3.21, 3.57]], "N": [[0.42, 4.95, 7.3], [7.99, 1.21, 5.79], [7.06, 9.25, 7.12], [1.9, 2.33, 7.74], [4.37, 1.76, 10.0], [9.52, 9.55, 8.8], [10.13, 1.28, 8.29], [8.84, 6.14, 0.25], [0.52, 8.69, 0.14], [3.55, 9.01, 0.43], [6.04, 3.91, 0.71], [7.31, 1.73, 8.78], [5.56, 9.9, 4.88], [7.86, 5.13, 2.61], [0.37, 3.02, 10.64], [3.35, 4.08, 9.02], [7.96, 7.29, 4.37], [8.28, 4.48, 6.4], [10.54, 2.47, 5.36], [5.05, 4.86, 4.0], [6.05, 6.98, 1.6], [0.73, 0.53, 2.93], [2.65, 2.62, 4.44], [1.1, 0.21, 5.71], [9.03, 6.98, 7.98], [5.51, 1.87, 3.48], [3.31, 10.49, 3.31], [6.2, 5.29, 8.73], [8.24, 8.87, 0.94]], "O": [[9.79, 0.62, 0.34], [8.72, 9.95, 3.51], [4.0, 7.29, 3.98], [4.18, 0.28, 7.73], [9.4, 9.75, 6.0], [3.51, 3.92, 2.03], [8.88, 4.08, 8.93], [1.58, 8.54, 3.46], [1.37, 5.91, 4.65], [4.84, 7.88, 8.04], [1.87, 0.41, 0.18], [10.45, 6.58, 2.42], [3.07, 8.87, 6.01], [0.59, 8.27, 6.79], [4.12, 5.95, 10.76], [2.34, 6.53, 1.86], [5.67, 10.3, 9.95], [7.52, 3.26, 4.34], [0.86, 5.64, 10.43], [9.06, 1.57, 2.82], [1.89, 10.06, 8.51], [0.34, 3.8, 2.67], [6.0, 6.49, 6.06], [2.32, 6.96, 8.68], [5.56, 2.78, 6.53], [7.27, 1.46, 0.61], [9.06, 3.31, 0.97], [6.85, 7.68, 9.87], [3.44, 5.7, 6.58], [6.13, 10.21, 2.03]], "Zr": [[9.07, 2.34, 9.94], [7.53, 9.18, 5.01], [2.06, 7.33, 10.72], [5.84, 8.78, 0.55], [6.83, 5.72, 0.06], [1.06, 3.82, 4.56], [4.35, 6.0, 2.27], [3.84, 2.37, 7.87], [9.35, 8.01, 10.26], [10.81, 2.01, 1.65], [8.18, 10.73, 1.69], [6.93, 7.25, 7.85], [0.23, 10.64, 9.64], [1.27, 3.89, 9.0], [4.15, 3.62, 0.14], [1.55, 6.48, 6.75], [10.05, 0.39, 4.52], [3.53, 10.6, 9.83], [1.86, 9.93, 1.77], [10.37, 4.98, 0.96], [8.4, 7.13, 2.39], [8.3, 0.21, 7.65], [7.0, 3.66, 7.84], [4.98, 9.54, 6.84], [7.36, 3.15, 2.21], [7.19, 5.36, 4.63], [4.17, 5.98, 8.66]]}}, "density": {"method": "The volume that VASP's r²SCAN+rVV10 gave after the learned potential's quench.", "known_error": "It was 4% from the measured density (root mean square) in 45 oxide glasses and dense films.", "g_per_cm3": 4.83}, "thermal_conductivity": {"method": "Calculated by the harmonic theory of Allen and Feldman, in r²SCAN+rVV10 without spin, by our plane-wave PAW DFT code. That relaxed the cell's atoms again at its volume, to 0.003 eV/Å, and found its force constants by perturbation theory, at 500 eV and Γ. They were interpolated to 4×4×4 wavevectors, with the long-ranged forces of the Born charges. A mode's diffusivity sums its couplings to the others by the heat flux, and we gave that sum's delta function a Gaussian's standard deviation of 1.3 meV, which is four spacings of the lower half of the modes. The modes have Bose–Einstein statistics, and the structure is frozen at every temperature. Anharmonicity, the long free paths of sound waves, any electrons' heat and a film's interfaces are left out.", "known_error": "It usually reads low, and it failed its check on films. For about 55 bulk oxide glasses at room temperature, it gave a median 0.8 of the measured value, and 0.65 to 1.1 for eight in ten. About a quarter of those were measured as diffusivities, which we multiplied by our own heat capacities. For 19 oxide and nitride films the median was 0.8 too, but that range was 0.5 to 1.6, and it predicted the changes between one laboratory's films no better than assuming none. In–Zn and In–Ga–Zn oxides read 0.45 to 0.75, and no oxide of Hf or Zr could be checked. Other temperatures are nearly unchecked, and the cold values can be much lower still, as Si₃N₄'s was at 100 K.", "at_300_k_w_per_m_k": 0.981, "along_x_y_and_z_at_300_k_w_per_m_k": [0.951, 1.02, 0.972], "by_temperature_w_per_m_k": {"100 K": 0.45, "150 K": 0.648, "200 K": 0.796, "250 K": 0.903, "300 K": 0.981, "400 K": 1.08, "500 K": 1.14, "600 K": 1.17}}, "dielectric_response": {"method": "Perturbation theory in r²SCAN+rVV10 by our DFT code, on a shifted 2×2×2 mesh, with the ions' part from the harmonic modes at Γ. One soft mode can dominate that part in a cell.", "known_error": "These weren't themselves checked against measurements. In 356 oxide cells both constants were a median 2% above those of a method in VASP, whose static constant erred by about 25% against measured oxides. That one was 1.6 to 1.8 times too high for five of nine films with much La or Zr, and only 0.4 to 0.6 of the four highest measured constants, those of Nb₂O₅, SrTa₂O₆, LaLuO₃ and a bismuth borate.", "electronic_dielectric_constant": 5.49, "static_dielectric_constant": 24.3, "mean_born_charges_e": {"Al": 2.88, "N": -3.15, "O": -2.57, "Zr": 4.86}}, "notes_on_the_results": {"remarks": ["2 of the 6 melts showed Bragg peaks at first, and ended amorphous only when cooled again, faster."]}, "run_times": ["r²SCAN+rVV10 relaxation, perturbation theory with a field and Allen–Feldman sums in our DFT code (99 atoms): 477 s on 16 vCPUs (AMD EPYC)."]}